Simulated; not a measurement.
{"step": "CN* → C* + N*", "face": "Cu(111)", "about": "Part of a network of reactions for the thermal atomic layer deposition of Cu on itself. The slab was cut from the crystal at rev-vdW-DF2's lattice (a = 3.608 Å), and is 6.2 Å thick, with its lowest 50% of atoms held. In rev-vdW-DF2's tests of this slab with Cl, CO and an adatom, a finer k-mesh than the energies' moved an energy of adsorption by up to 0.02 eV (1.4%), a wider cell (where the site was the same) by 0.03 eV (2.2%), and more held layers by 0.04 eV (3.0%), where the percentages are of those energies' mean size.", "method": "Plane-wave PAW DFT in our DFT code. rev-vdW-DF2 made the structures and vibrations, from starts that learned potentials proposed, and r²SCAN+rVV10, optB88-vdW and RPBE are single points on those structures. optB88-vdW is close kin to rev-vdW-DF2, so their agreement shows little, and RPBE has no dispersion, so it binds large fragments too weakly. A star marks what is adsorbed. Each fragment is alone in its cell on a clean face, where a film that grows is crowded and rough. Energies are electronic, with no zero-point energy unless they say so. The slab is Cu64, with its lowest 32 atoms held, in a cell of 0.90 nm² by 22.5 Å, with a dipole correction. Its k-mesh is 2×2 shifted for structures and 4×4 shifted for energies, which are extrapolated from a Gaussian smearing of 0.2 eV. Each energy had a search for lower electronic states. rev-vdW-DF2's also tested for a magnet, and the other methods have spin only where it found one. Wavenumbers are with the slab held still, so by the reduced mass the stretch of a bond to one of its atoms is too low, by up to about half where that atom is much the lighter. Reactants and products are each at their lowest found, and apart, from runs that aren't among those timed here. Atoms count as bonded within 1.22 times the sum of their covalent radii plus 0.1 Å, and hollows of different stacking aren't told apart.", "search": "The learned potential PET-MAD began 18 scans and 40 guesses with the bonds half made, and refined the lowest, which it also tried at 24 other places. Another learned potential climbed from 32 copies of the lowest tops. DFT tried 4 of the lowest paths, and a lower one may exist. Moves between sites and conformers are taken to be faster than the step. One calculator jumped between all these structures, which is the likely cause of any warning on its trajectory's energy.", "known_errors": ["Against 15 barriers of small molecules on Ru, Rh, Ir and NiAl, derived from measurements (three are those of functionals that match molecular beams, one of them RPBE), the mean absolute error was 0.41 eV (46% of the mean size) in rev-vdW-DF2, 0.50 (55%) in r²SCAN+rVV10, 0.35 (39%) in optB88-vdW and 0.16 (18%) in RPBE. On average rev-vdW-DF2 put the 7 from the gas 0.56 eV (77%) too low, the 5 splittings on the surface 0.29 eV (31%) too low and the 3 recombinations 0.28 eV (22%) too high. In rev-vdW-DF2, 29 differences between them of over 0.2 eV (0.87 on average) were 58% off, and 86% had the right sign. So rev-vdW-DF2 missed our pass mark (0.2 eV and 25%, with differences under 50% off and 85% right in sign). RPBE met it. Trends between faces are barely tested. No measured case had a halogen, a precursor or a large ligand, or was on Mo or a silicide.", "A random 162 steps were searched again on PET-MAD alone, about three times as hard and from another seed. In rev-vdW-DF2 its top was over 0.1 eV lower (about 14% of a typical barrier) in 24, and that much higher in 11. Only 10 of the lower ones were converged saddles that lead to the products, and those were at most 0.5 eV lower.", "As a test of the program alone, VASP made r²SCAN+rVV10 single points on the same structures for 1099 steps of smaller fragments without spin. Its barriers differed from our DFT code's by a mean 0.004 eV (0.6% of their mean size), and by at most 0.03."], "outcome": "The top is a saddle that was converged on DFT's forces, with a negative curvature along its mode. DFT relaxations from its two sides gave the structures before and after it. Those could stop at 0.05 eV/Å, so either may be a shelf and no true minimum.", "top_above_the_reactants_eV": {"rev-vdW-DF2": 3.78, "r²SCAN+rVV10": 3.77, "optB88-vdW": 3.92, "RPBE": 4.34, "range": "0.57 eV, 14% of their mean size (0.15 eV without RPBE)"}, "reaction_energy_eV": {"rev-vdW-DF2": 3.3, "r²SCAN+rVV10": 3.15, "optB88-vdW": 3.4, "RPBE": 3.64, "range": "0.49 eV, 15% of their mean size (0.25 eV without RPBE)", "signs": "agree"}, "rates": {"about": "By transition-state theory, at kT/h over the highest in free energy of the top and the two sides, with no tunnelling, diffusion or count of equivalent paths. Where two fragments meet, a constant is per site, and is to be multiplied by both coverages. The adsorbate's atoms vibrate harmonically on a rigid slab, with imaginary modes and those under 50 cm⁻¹ raised to that, which understates the entropy of what is loosely bound.", "°C": [200, 300, 400], "forward": {"rev-vdW-DF2_zero_point_change_to_the_top_eV": -0.04, "rev-vdW-DF2_prefactor_over_the_top_at_300_°C_per_s": "2.5e+11", "log10_rate_constant_per_s": {"rev-vdW-DF2": [-28.4, -21.5, -16.6], "r²SCAN+rVV10": [-28.3, -21.4, -16.5], "optB88-vdW": [-29.9, -22.7, -17.7], "RPBE": [-34.4, -26.4, -20.8], "range": [6.1, 5.0, 4.3], "range_without_RPBE": [1.6, 1.3, 1.2]}}, "backward": {"rev-vdW-DF2_zero_point_change_to_the_top_eV": -0.04, "rev-vdW-DF2_prefactor_over_the_top_at_300_°C_per_s": "1.3e+13", "log10_rate_constant_per_s": {"rev-vdW-DF2": [8.4, 9.2, 9.9], "r²SCAN+rVV10": [6.9, 8.1, 8.9], "optB88-vdW": [8.0, 8.9, 9.6], "RPBE": [6.0, 7.3, 8.2], "range": [2.4, 1.9, 1.7], "range_without_RPBE": [1.5, 1.1, 1.0]}}}, "in_rev-vdW-DF2": {"apart": {"CN*": "C to 3 Cu", "C*": "C to 3 Cu", "N*": "N to 3 Cu"}, "along_the_path": {"before": {"eV_against_the_top_on_the_structures_mesh": -3.88, "parting_C1–N2_Å": 1.18, "bonded": "C to 3 Cu"}, "top": {"eV_against_the_top_on_the_structures_mesh": 0.0, "parting_C1–N2_Å": 2.08, "bonded": "C to 5 Cu; N to 4 Cu"}, "after": {"eV_against_the_top_on_the_structures_mesh": -1.29, "parting_C1–N2_Å": 3.89, "bonded": "C to 6 Cu; N to 4 Cu"}}, "at_the_top": {"bonds_to_the_slab_Å": {"C1–Cu(s)": [1.92, 1.96, 1.99, 1.99, 2.05], "N2–Cu(s)": [1.84, 1.88, 1.93, 2.07]}, "bader_charge_e": -1.68, "bader_charges_e": {"C1": -0.69, "N2": -0.99}, "work_function_eV": {"clean": 5.02, "with_it": 4.81}, "d_band_centre_of_the_bonded_atoms_when_clean_eV": -2.56, "largest_move_of_a_slab_atom_Å": 1.33, "wavenumbers_cm-1": "162i 271 327 440 518 581", "structure_Å": "C1 0.00 0.00 -0.51; N2 -1.67 1.11 0.03; Cu(s) -0.86 -1.07 -2.04; Cu(s) 0.46 1.12 -2.09; Cu(s) 0.39 -1.88 0.02; Cu(s) -0.98 -0.23 1.17; Cu(s) 1.79 0.42 0.05; Cu(s) -2.10 1.15 -1.99; Cu(s) -2.23 2.86 0.10; Cu(s) -3.44 0.35 0.08"}}, "notes_on_the_results": {"doubts": ["The top moves an atom of the slab by 1.33 Å, so it doesn't simply lie on the face as that was cut.", "The minimum just after the top lies 0.64 eV below the products apart, so the way back from there is that much higher."]}, "run_times": ["a search for a fragment's poses with the learned potential PET-MAD (66 atoms): 119 s on 16 vCPUs (AMD EPYC).", "a search for a step's saddles with the learned potential PET-MAD (66 atoms): 595 s on 16 vCPUs (AMD EPYC).", "rev-vdW-DF2 search for a saddle and its ends in our DFT code, with the learned potential PET-MAD choosing the steps, 2 runs (66 atoms): 517 to 2,177 s each on 16 vCPUs (AMD EPYC, Intel Xeon).", "rev-vdW-DF2 relaxation of a slab in our DFT code (64 atoms): 33 s on 16 vCPUs (AMD EPYC).", "rev-vdW-DF2 single point on a slab in our DFT code, with a search for lower electronic states, 3 runs (64 to 66 atoms): 61 to 532 s each on 16 vCPUs (AMD EPYC, Intel Xeon).", "r²SCAN+rVV10 single point on a slab in our DFT code, with a search for lower electronic states, 2 runs (64 to 66 atoms): 156 to 372 s each on 16 vCPUs (AMD EPYC, Intel Xeon).", "optB88-vdW single point on a slab in our DFT code, with a search for lower electronic states, 2 runs (64 to 66 atoms): 51 to 84 s each on 16 vCPUs (AMD EPYC, Intel Xeon).", "RPBE single point on a slab in our DFT code, with a search for lower electronic states, 2 runs (64 to 66 atoms): 42 to 66 s each on 16 vCPUs (AMD EPYC, Intel Xeon).", "searches for saddles and their ends with a learned potential, and not DFT (66 atoms): 37 s on one shared H100.", "rev-vdW-DF2 force constants of an adsorbate by finite differences in our DFT code (66 atoms): 279 s on 16 vCPUs (Intel Xeon)."]}